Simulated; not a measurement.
{"formula": "BaMnSn2Se4", "space_group": "Cmcm", "property": "altermagnetism and spin splitting", "method": {"name": "r²SCAN+rVV10", "program": "dft", "known_error": "Its classing of a given order agreed with a second analysis for all 137 antiferromagnets in our tests, so it is as sure as the calculated order and structure."}, "notes": ["These values belong to the calculated collinear order, which may well not be the real one, and another order would have others.", "The values leave out spin–orbit coupling.", "The remaining notes are on the crystal's structure and ground state.", "Without a U, the gap in r²SCAN+rVV10 of a compound with moments on an open d shell can be several times too narrow.", "r²SCAN+rVV10 can choose the wrong magnetic order, or give one to a crystal that really has none."], "structure": {"cell": {"a": 4.265, "b": 14.354, "c": 14.79}, "sites": [["Ba", "4c", 0, 0.1113, 0.25], ["Mn", "4c", 0, 0.841, 0.25], ["Sn", "8f", 0, 0.3702, 0.0488], ["Se", "4a", 0, 0, 0], ["Se", "4c", 0, 0.4362, 0.25], ["Se", "8f", 0, 0.2718, 0.6214]], "relaxed_in": "r²SCAN+rVV10", "starting_structure": "a calculated one from the Alexandria database"}, "values": {"is_altermagnet": false, "largest_spin_moment_within_a_sphere_μB": 4.16}, "ground_state": {"method": "r²SCAN+rVV10", "program": "dft", "energy_above_hull_meV_per_atom": 85, "magnetic_order": "antiferromagnetic"}, "notes_on_the_results": {"notes": ["In the calculated order, spins are opposed in all of the Mn–Mn pairs at 4.27 Å. The real crystal's pattern can be another.", "It isn't an altermagnet, since a translation takes one spin's atoms to the other's, which makes the two spins' bands the same at every k-point. None of the orders that were searched is one."]}}